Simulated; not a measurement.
{"property": "capture of carriers at a defect's level", "host": "β-Si₃N₄", "formula": "Si3N4", "space_group": "P6_3/m", "defect": "P on a site of Si next to an interstitial O", "symbol": "P_Si–O_i", "level": "(0/-1)", "series": ["Capture at the levels of P_Si–O_i in β-Si₃N₄", "Capture at the (0/-1) level of P_Si in β-Si₃N₄, alone and with a neighbouring defect", "Capture at the (0/-1) level of O_i in β-Si₃N₄, alone and with a neighbouring defect"], "method": "Every value is calculated by DFT, and not measured, in our plane-wave PAW DFT code. Each is under its method's name: the screened hybrid HSE06; DD-r²SCAN, which is r²SCAN with a share of 1/ε∞ = 0.248 of unscreened exact exchange; the middle-range hybrid HISS; or plain r²SCAN, whose gap is too narrow. The cell has 168 sites, on r²SCAN's lattice, with one mean-value k-point and smooth cutoffs centred on 510 eV (HSE06 and HISS) and 540 eV (DD-r²SCAN and r²SCAN). Each charge's start came from a search of many sites, shapes and spins in r²SCAN and HSE06, on an earlier build. HSE06 relaxed those starts. To find two states that a downhill path joins, one charge's structure is then given the other charge and relaxed. Each method relaxed both states at those spins, and followed each along the line through the minima, with closed shells kept unpolarised. Lower electronic states were searched for at both minima's structures, and not at the other points. The points take a looser SCF tolerance than the default, which moved a test's energy by under 0.2 meV. Where the carrier leaves its orbital on the defect, the difference of the two curves is extended as a straight line. Levels have Kumagai and Oba's correction (Phys. Rev. B 89, 195205), and count from that method's own band edges. The ions beyond the cell are added, as a second vibration that a point charge displaces, to the relaxation energies, Huang–Rhys factors, light, barriers and cross-sections. Cross-sections follow Alkauskas, Yan and Van de Walle (Phys. Rev. B 90, 075202), on each method's anharmonic curves. All take HSE06's electron–phonon coupling with the bands within 26 meV of the edge, uncorrected for the cell's charge, and a point charge's Sommerfeld factor at HSE06's harmonic mean mass. That analysis is by our own code. There is no spin–orbit coupling, dispersion term, vibrational entropy or narrowing of the gap by vibrations.", "lab_check": {"result": "This kind missed most of the marks that were set before it was compared with measurements. Only its levels passed. The figures are HSE06's, mostly for Si, Ge and GaN, and no gate oxide or silicon nitride was checked.", "levels": "Passed in HSE06 and DD-r²SCAN, and missed in the other two. 55 of 57 were found, and missed by 0.13 eV on average (10% of the gap), and by up to 0.67. DD-r²SCAN's missed by 0.13, HISS's by 0.18 and r²SCAN's by 0.28. Differences within a host missed by 0.14 eV, which is 90% of their mean size, though those over 0.2 eV had the right sign in 93% of pairs. The only three in oxides (Ga₂O₃ and ZnO) were all about 0.4 eV too shallow (34 to 71% of their depth). HSE06's gaps of GaN and AlN are 8% too narrow, and the other hybrids' 5 to 16% too wide. Oxides' gaps may be further off.", "relaxation_energies": "Missed. 20 were too large by 0.17 eV on average (53% of the measured mean), as an offset and not a factor, and the other hybrids' were larger still. In GaN about 0.07 eV of that comes from how the measured ones are defined. Changes within a host were good to 28%, and those over 0.1 eV had the right sign in 96% of pairs. Ten phonon energies were 37% too low, largely as they leave out the ions beyond the cell.", "light": "Missed. All 16 energies were too low, by 0.45 eV on average (17%; DD-r²SCAN's missed by 12% and HISS's by 11%) and by up to 1.3 in ZnO, though changes over 0.2 eV within a host all had the right sign. Ten widths in GaN were within 11% on average, but their order was unreliable.", "cross_sections": "Missed badly. 30 of 44 got a value. The 16 that release under three times their relaxation energy were off by a median factor of 10, and by up to 10⁵. The other 14 were off by a median factor of about 6,000, and by up to 10¹⁰ or more, nearly all too low, as were all 7 at attractive centres.", "barriers": "Missed. The cross-sections' own had a value for only 11, which missed by 0.02 eV on average, or as much as their size. Of the 16 classical barriers on the curves, 8 were under 0.1 eV, and the rest were 0.12 to 2.3 eV. So a high barrier or a small cross-section here doesn't show that the real capture is slow."}, "known_error": "A random sample, of 69 levels of 25 defects, was repeated in HSE06 in a cell about twice as large, at one k-point. In gaps over 2 eV the levels moved by 0.3% of the gap on average, the relaxation energies by 1.5% of their mean and the barriers by 5% of theirs. In narrower gaps those were 1.3%, 7% and 27%, the last mostly in a few cases. Cross-sections typically moved under twofold, but at worst by over 10⁵ (in Ge). By the later, fuller set of those repeats, about one in nine distances between the minima, and one in seven Huang–Rhys factors, moved by 10% or more. Searching 26 crossings in all coordinates changed their barriers by about 20% of their mean, and lowered 5 by over 0.1 eV. In a small cell, VASP's HSE06 repeated 172 sums of the two relaxation energies to 0.3% of their mean in the wider gaps, and to 0.5% in the narrower. In one more it ended in another electronic state, and was 55% higher. A barrier that rests on an extended curve is rough. Searching 61 defects again, with three times the random moves, found a lower state at 7 of their 183 stable charges (4%).", "definitions": "Q is the mass-weighted distance along the straight line from the higher charge's minimum (x = 0) to the lower's (x = 1). A charge's relaxation energy is its energy at the other's structure above its own minimum. Its phonon energy is from the cell's curvature along Q about that minimum, and its Huang–Rhys factor counts the phonons in its relaxation. A barrier on the curves is the least classical energy at which the two states meet, with the carrier at its band's edge. Tunnelling or a crossing off the line can make a real activation energy far lower, and a repulsive centre's field adds to it. Marcus's is (released − λ)²/4λ, for the mean relaxation energy λ, where the two are within twofold. A capture is inverted if it releases more than the final charge's relaxation energy. Light's energies are vertical ones, between the level and that band's edge. They're given where they lie in the gap and both charges keep the carrier on the defect, and don't show that it glows. A width is at half height, for a Gaussian. It takes one vibration along the line for all those in the cell, and so is narrower than they would give wherever soft and stiff ones both take part. A cross-section is for direct capture by many phonons alone, into one final structure, and is the coefficient over √(3kT/m), with the density-of-states mass. It leaves out capture through excited or hydrogen-like states, other vibrations, Auger capture and light, so a real one can be far larger. The carrier is taken to be in its band, though many oxides trap holes by themselves. A host's atom between the sites, with an empty site beside it, has sometimes just swung aside by about 1 Å, with its bonds whole. A small v is a vacancy.", "notes_with_values_in_HSE06_unless_they_name_another_method": ["Some of these results are doubtful; see the notes after them."], "band_gap_eV": {"HSE06": 5.77, "DD-r²SCAN": 6.95, "HISS": 6.62, "r²SCAN": 4.99}, "level_above_valence_band_eV": {"HSE06": 1.64, "DD-r²SCAN": 2.28, "HISS": 2.19, "r²SCAN": 1.08}, "distance_between_the_minima_u½Å": {"HSE06": 1.12, "DD-r²SCAN": 1.1, "HISS": 1.1, "r²SCAN": 1.08}, "longest_move_of_an_atom_Å": {"HSE06": 0.11, "DD-r²SCAN": 0.12, "HISS": 0.12, "r²SCAN": 0.11}, "part_of_each_relaxation_energy_from_ions_beyond_the_cell_eV": 0.21, "states": [{"charge": 0, "net_spin_μB": 1, "structure_in_HSE06": "One O lies between the sites, with 1 P at 1.48 Å, 9 N at 2.48 to 2.90 Å and 2 Si at 2.64 to 2.72 Å. One P lies between the sites, with 1 O at 1.48 Å and 3 N at 1.66 to 1.69 Å. A 4-fold site of Si is empty, 2.66 Å from the O and 1.18 Å from the P. Those two atoms are 1.48 Å apart. Only an atom's twelve nearest neighbours are counted, and others may be as near as the last.", "relaxation_energy_eV": {"HSE06": 0.88, "DD-r²SCAN": 0.95, "HISS": 0.99, "r²SCAN": 0.74}, "phonon_energy_meV": {"HSE06": 66, "DD-r²SCAN": 70, "HISS": 72, "r²SCAN": 64}, "Huang_Rhys_factor": {"HSE06": 12.0, "DD-r²SCAN": 12.0, "HISS": 13.0, "r²SCAN": 9.9}}, {"charge": -1, "net_spin_μB": 0, "structure_in_HSE06": "One O lies between the sites, with 1 P at 1.48 Å, 9 N at 2.47 to 2.91 Å and 2 Si at 2.65 to 2.74 Å. One P lies between the sites, with 1 O at 1.48 Å and 3 N at 1.66 to 1.69 Å. A 4-fold site of Si is empty, 2.62 Å from the O and 1.14 Å from the P. Those two atoms are 1.48 Å apart. Only an atom's twelve nearest neighbours are counted, and others may be as near as the last.", "relaxation_energy_eV": {"HSE06": 0.95, "DD-r²SCAN": 1.01, "HISS": 1.04, "r²SCAN": 0.89}, "phonon_energy_meV": {"HSE06": 74, "DD-r²SCAN": 78, "HISS": 79, "r²SCAN": 73}, "Huang_Rhys_factor": {"HSE06": 12.0, "DD-r²SCAN": 12.0, "HISS": 12.0, "r²SCAN": 11.0}}], "electron_capture": {"reaction": "P_Si–O_i(0) + e⁻ → P_Si–O_i(-1)", "centre": "neutral", "energy_released_eV": {"HSE06": 4.13, "DD-r²SCAN": 4.68, "HISS": 4.44, "r²SCAN": 3.91}, "barrier_on_the_curves_eV": {"HSE06": "over 2.5", "DD-r²SCAN": "over 2.5", "HISS": "over 2.5"}, "Marcus's_barrier_eV": {"HSE06": "over 2.5", "DD-r²SCAN": "over 2.5", "HISS": "over 2.5", "r²SCAN": "over 2.5"}, "emitted_light_eV": {"HSE06": 3.17, "DD-r²SCAN": 3.66, "HISS": 3.39, "r²SCAN": 3.02}, "its_width_at_0_K_eV": {"HSE06": 0.67, "DD-r²SCAN": 0.69, "HISS": 0.7, "r²SCAN": 0.65}, "absorbed_light_that_frees_the_carrier_eV": {"HSE06": 5.01, "DD-r²SCAN": 5.63, "HISS": 5.43, "r²SCAN": 4.65}, "doubts_on_the_cross_section": "In HSE06 the capture releases over three times its relaxation energy, where one vibration gives far too little, and other routes usually take over. The coupling along the line is very weak, as it is where symmetry forbids it, so other vibrations, or a band just past the edge, may carry the capture.", "direct_multiphonon_cross_section_at_300_K_cm²": {"HSE06": "under 1e-24", "DD-r²SCAN": "under 1e-24", "HISS": "under 1e-24", "r²SCAN": "under 1e-24"}, "in_HSE06": {"coupling_eV_per_u½Å": 0.0003, "coupling_taken_at": "P_Si–O_i(-1)", "Sommerfeld_factor_at_300_K": 1.0}}, "hole_capture": {"reaction": "P_Si–O_i(-1) + h⁺ → P_Si–O_i(0)", "centre": "attractive", "energy_released_eV": {"HSE06": 1.64, "DD-r²SCAN": 2.28, "HISS": 2.19, "r²SCAN": 1.08}, "barrier_rests_on_an_extended_curve_in": "DD-r²SCAN, HISS and r²SCAN", "barrier_on_the_curves_eV": {"r²SCAN": 0.06}, "Marcus's_barrier_eV": {"HSE06": 0.14, "DD-r²SCAN": 0.42, "HISS": 0.34, "r²SCAN": 0.02}, "emitted_light_eV": {"HSE06": 0.76, "DD-r²SCAN": 1.32, "HISS": 1.2, "r²SCAN": 0.34}, "its_width_at_0_K_eV": {"DD-r²SCAN": 0.66, "HISS": 0.68}, "absorbed_light_that_frees_the_carrier_eV": {"HSE06": 2.59, "DD-r²SCAN": 3.29, "HISS": 3.23, "r²SCAN": 1.97}, "doubts_on_the_cross_section": "An attractive centre often captures much faster through its hydrogen-like states. A value over 4.2e-14 cm² passes what s-wave scattering allows at 300 K, so it only shows that the capture is very fast.", "direct_multiphonon_cross_section_at_300_K_cm²": {"HSE06": 9.2e-15, "DD-r²SCAN": 1.2e-16, "HISS": 5.7e-16, "r²SCAN": 8.5e-14}, "its_range_among_the_hybrids_in_decades": 1.9, "in_HSE06": {"coupling_eV_per_u½Å": 0.058, "coupling_taken_at": "P_Si–O_i(0)", "Sommerfeld_factor_at_300_K": 21.0, "coefficient_at_300_K_cm³_per_s": 1.1e-07, "cross_section_cm²": {"150 K": 1.6e-14, "450 K": 8e-15}, "its_activation_energy_near_300_K_eV": -0.01}}, "agreement_between_methods": {"the_level_lies": {"in the gap's lower half": "HSE06, DD-r²SCAN, HISS and r²SCAN"}, "the_lower_barrier_on_the_curves_is": {"the hole's": "HSE06, DD-r²SCAN, HISS and r²SCAN"}, "the_electron's_capture_is": {"inverted": "HSE06, DD-r²SCAN, HISS and r²SCAN"}, "the_hole's_capture_is": {"inverted": "HSE06, DD-r²SCAN, HISS and r²SCAN"}, "range_of_λ_among_the_hybrids_as_percent_of_its_mean": 10}, "atoms_in_HSE06": {"orbital_that_takes_the_carrier": "By Löwdin's projections at x = 0.5 and one k-point, which can make like atoms differ, it has 68% on N4 (mostly p), 6% on N5 (mostly p) and 6% on N6 (mostly p), and 3% on the half of the atoms that is furthest from the defect.", "bonds_and_near_distances_that_change_most_Å_from_0_to_-1": ["Si2–N4 1.723 → 1.628", "Si1–N4 1.721 → 1.627", "Si2–N10 1.733 → 1.772", "Si1–N9 1.734 → 1.771", "Si1–N8 1.734 → 1.770", "Si2–N7 1.733 → 1.768"], "columns": "atom | place at x = 0, in Å from the defect's middle | move to x = 1, in Å | moments at x = 0 and 1, in μB | Bader charges likewise", "nearest_atoms": ["O1 | -1.23 0.61 0.00 | 0.03 -0.01 0.00 | 0.00 0.00 | -1.56 -1.56", "P1 | 0.09 -0.04 0.00 | 0.03 -0.02 0.00 | 0.00 0.00 | 3.65 3.65", "N1 | -0.25 -1.67 0.00 | 0.00 -0.01 0.00 | 0.00 0.00 | -2.32 -2.32", "N2 | 0.95 0.42 -1.38 | 0.01 0.00 -0.01 | 0.00 0.00 | -2.31 -2.31", "N3 | 0.95 0.42 1.38 | 0.01 0.00 0.01 | 0.00 0.00 | -2.31 -2.31", "N4 | 2.60 -1.68 0.00 | -0.02 0.02 0.00 | 0.68 0.00 | -1.69 -2.30", "Si1 | 4.15 -0.92 0.00 | -0.09 -0.04 0.00 | 0.05 0.00 | 3.19 3.18", "Si2 | 2.33 -3.38 0.00 | 0.00 0.11 0.00 | 0.05 0.00 | 3.19 3.18", "N7 | 1.51 -3.86 -1.45 | 0.00 0.01 0.00 | 0.01 0.00 | -2.39 -2.39", "N8 | 4.98 -1.37 -1.46 | 0.00 0.01 0.00 | 0.01 0.00 | -2.39 -2.40", "N9 | 4.98 -1.37 1.46 | 0.00 0.01 0.00 | 0.01 0.00 | -2.39 -2.40", "N10 | 3.90 -4.13 0.00 | -0.01 0.00 0.00 | 0.00 0.00 | -2.40 -2.40"]}, "curves_in_HSE06": {"columns": "x | Q in u½Å | the cell's energy in eV above its own minimum, of P_Si–O_i(0) | of P_Si–O_i(-1). Brackets mark a point that the curve leaves out, as one charge's electrons are changing their state there or before it, and a dash one that wasn't obtained.", "points": ["-2.09 | -2.33 | 2.586 | 6.176", "-1.51 | -1.69 | 1.388 | 4.248", "-0.97 | -1.09 | 0.591 | 2.723", "-0.46 | -0.51 | 0.135 | 1.546", "0.00 | 0.00 | 0.000 | 0.748", "0.25 | 0.28 | 0.041 | 0.428", "0.50 | 0.56 | 0.166 | 0.194", "0.75 | 0.84 | 0.375 | 0.049", "1.00 | 1.12 | 0.669 | 0.000", "1.42 | 1.59 | 1.336 | 0.149", "1.84 | 2.06 | (2.044) | 0.612", "2.26 | 2.52 | – | 1.414", "2.69 | 2.99 | – | 2.617"]}, "host_crystal": {"primitive_cell_Å": ["0.0000 0.0000 -2.9061", "3.8027 -6.5865 0.0000", "-7.6055 0.0000 0.0000"], "supercell_matrix": [[0, 2, 1], [0, 1, -1], [-4, -1, 0]], "nearest_image_Å": 13.2, "means_over_directions_in_r²SCAN": {"optical_permittivity": 4.02, "static_permittivity": 7.75, "mean_longitudinal_optical_phonon_meV": 130}, "masses_of_one_band_and_valley_in_HSE06": {"electron": {"density_of_states": 0.71, "harmonic_mean": 0.47}, "hole": {"density_of_states": 1.0, "harmonic_mean": 0.96}}}, "notes_on_the_results": {"notes_with_values_in_HSE06_unless_they_name_another_method": ["In P_Si–O_i(0), P has left its site.", "In P_Si–O_i(-1), P has left its site."]}, "run_times": ["HSE06 relaxation and search for lower electronic states in our DFT code, 3 runs (169 atoms): 24 to 26 s each on one H100.", "HSE06 in our DFT code: both charges' relaxations, the points of both curves, and the searches for lower electronic states (169 atoms): 172 s on one H100.", "HSE06 relaxation of the perfect supercell, and band edges in the primitive cell, in our DFT code (168 atoms): 12 s on one H200.", "HSE06 electron–phonon couplings with the band edges in our DFT code (169 atoms): 138 s on one H100.", "DD-r²SCAN in our DFT code: both charges' relaxations, the points of both curves, and the searches for lower electronic states (169 atoms): 207 s on one H100.", "DD-r²SCAN relaxation of the perfect supercell, and band edges in the primitive cell, in our DFT code (168 atoms): 16 s on one H200.", "HISS in our DFT code: both charges' relaxations, the points of both curves, and the searches for lower electronic states (169 atoms): 208 s on one H100.", "HISS relaxation of the perfect supercell, and band edges in the primitive cell, in our DFT code (168 atoms): 27 s on one H200.", "r²SCAN in our DFT code: both charges' relaxations, the points of both curves, and the searches for lower electronic states (169 atoms): 597 s on 32 vCPUs (AMD EPYC 9755).", "r²SCAN relaxation of the perfect supercell, and band edges in the primitive cell, in our DFT code (168 atoms): 9 s on 32 vCPUs (AMD EPYC)."]}